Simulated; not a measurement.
{"formula": "La2Hf2O7", "space_group": "Fd-3m", "property": "point defect", "of": {"defect": "Cl on O's site", "site": ["O", "48f", 0.42, 0.125, 0.125]}, "method": {"name": "HSE06 supercell at one k-point, with the atoms held where r²SCAN left them after a search in PBEsol, and corrected for its size", "program": "VASP 6.6.1, with our DFT code for the band gap and the permittivities, and pydefect 0.10.1 for the correction", "known_error": "Twenty donors' levels were 0.13 eV from measured ones on average, but the eight deeper than 0.1 eV were 0.3 off and the worst 1.2."}, "notes": ["Only the nearest neighbours are listed, so longer bonds may be left out.", "The remaining notes are on the crystal's structure and ground state.", "The gap in r²SCAN is typically 20 to 30% too narrow, by our tests."], "caution": "Some of these results are doubtful; see the notes after them.", "values": {"host_band_gap_eV": 5.98, "stable_charges": [1, -1], "transition_levels": [{"charges": "+1/-1", "above_valence_band_eV": 4.83, "below_conduction_band_eV": 1.16}]}, "structure": {"origin_choice": 2, "cell": {"a": 10.773}, "sites": [["La", "16c", 0, 0, 0], ["Hf", "16d", 0.5, 0.5, 0.5], ["O", "8a", 0.125, 0.125, 0.125], ["O", "48f", 0.42, 0.125, 0.125]], "relaxed_in": "r²SCAN", "starting_structure": "a calculated one from the Materials Project"}, "ground_state": {"method": "r²SCAN", "program": "our DFT code", "energy_above_hull_meV_per_atom": 0, "magnetic_order": "none"}, "notes_on_the_results": {"notes": ["Charges from +1 to −1 were calculated, in a supercell of 88 atoms whose images lie 10.8 Å apart. There, at one mean-value k-point, away from Γ, VASP relaxed nine defect structures with PBEsol, and then, with r²SCAN, the best at each charge that the defect held. A relaxation stops, often at its first step in the second functional, once it is predicted to gain under 4 meV more in the first or 8 meV in the second, and that gain is counted. One that runs out of steps may have up to 50 meV left. The size correction (after Kumagai and Oba) uses a static permittivity of 27. Of two sites it is on the one that is lowest at a charge of +1, by 2.35 eV in PBEsol. Its other charges were started only there, and on another site its levels may differ.", "VASP then ran HSE06 on four of the defect's structures and on the perfect cell, with the atoms held. Those are the states that were stable in r²SCAN or might become so, and the hybrid hasn't tested any other charge. The valence-band top is the perfect cell's highest level, moved by r²SCAN's step from its k-point to the true top, and the gap of 6.0 eV is HSE06's by our DFT code. These values leave out spin–orbit coupling, which narrows the ground state's gap by 0.06 eV.", "As the Fermi level rises through the gap, the defect's charge goes from +1 to −1. (+1/−1) lies 4.83 eV above the valence-band top and 1.16 eV below the conduction-band bottom. It takes more than one electron at once (negative U), and there the charge 0 lies 0.24 eV higher.", "Counting from the valence-band top, the study from r²SCAN's energies, in the same gap, has (+1/−1) at 4.79 eV. Not all of that study's levels are settled.", "At a charge of +1, it has 2 Hf at 2.47 Å, 2 La at 2.86 Å and 4 O at 2.87 Å, where O had 2 Hf at 2.09 Å, 2 La at 2.64 Å and 4 O at 2.78 Å. At a charge of −1, it has 2 Hf at 2.46 to 2.51 Å, 4 O at 2.79 to 2.88 Å and 2 La at 2.88 Å, where O had 2 Hf at 2.09 Å, 2 La at 2.64 Å and 4 O at 2.78 Å.", "Much of the conduction-band bottom lies on La, whose 4f levels r²SCAN misplaces, so the defect's levels are less sure than usual.", "HSE06 often makes so wide a gap too narrow, by a few tenths of an eV or, in the widest, by over 2 eV, so levels may lie further from one edge or both than is given, and one just inside the true gap may be missed.", "The remaining notes are on the crystal's structure and ground state.", "Learned potentials relaxed some other structures of this formula and put them higher, and DFT didn't calculate them, so one may still be lower."]}, "run_times": {"this_property": ["Our DFT code, HSE06 single point with band energies (22 atoms, 16 k-points, bands at 1 k-point): 55 s on 16 vCPUs (AMD EPYC).", "Our DFT code, r²SCAN single point with band energies (22 atoms, 4×4×4 k-mesh, bands at 4 k-points): 9 s on 4 vCPUs (AMD EPYC).", "Our DFT code, r²SCAN DFPT Γ-point phonons, permittivity and Born charges with their ground state (22 atoms, 3×3×3 k-mesh, further k-points of its own for the field's response): 45 s on 16 vCPUs (AMD EPYC).", "pydefect, finite-size charge corrections, 14 runs: 2 to 5 s each on 4 vCPUs, summing to 42 s.", "Its runs, timed or not, include those on the perfect crystal, and the semilocal search for the defect's structures."]}}